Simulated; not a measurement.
{"formula": "La6CO2N3", "space_group": "C2/m", "property": "Bader charges", "method": {"name": "r²SCAN, with Bader's analysis of the density", "program": "our DFT code", "known_error": "In our tests on over 100 crystals, our DFT code's and VASP's mean charges of an element differed by 0.01 e in the median, and by about 0.3 e at most, in perchlorates, where our DFT code's match a calculation with all the electrons."}, "notes": ["A Bader charge is not an oxidation state: in a salt it's usually smaller, and in an alloy it also counts how the atoms share the space.", "Our own script averages the atoms' charges, and gives any maximum of the density on a bond between two like atoms of a non-metal or metalloid to those atoms.", "Electrons between the atoms, as in an electride, count as an atom's unless the density has a maximum there."], "values": {"mean_charges_e": {"La": 1.74, "C": -2.01, "O": -1.46, "N": -1.83}, "mean_basin_volumes_Å3": {"La": 20.4, "C": 19.4, "O": 15.0, "N": 16.7}}, "structure": {"cell": {"a": 6.47, "b": 11.217, "c": 6.495, "beta": 109.45}, "sites": [["La", "4i", 0.2476, 0, 0.7451], ["La", "8j", 0.2497, 0.3339, 0.7456], ["C", "2a", 0, 0, 0], ["O", "4g", 0, 0.3321, 0], ["N", "2d", 0, 0.5, 0.5], ["N", "4h", 0, 0.1629, 0.5]], "relaxed_in": "r²SCAN", "starting_structure": "a calculated one from the Alexandria database"}, "ground_state": {"method": "r²SCAN", "program": "our DFT code", "energy_above_hull_meV_per_atom": 30, "magnetic_order": "none"}, "run_times": {"this_property": ["Our DFT code, r²SCAN single point with Bader charges (12 atoms, 448 k-points): 18 s on 16 vCPUs (AMD EPYC)."]}}